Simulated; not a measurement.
{"formula": "Sr13Rh2", "space_group": "P-1", "property": "orbital make-up of the electronic states", "method": {"name": "r²SCAN, with Löwdin's projections of the states", "program": "our DFT code", "known_error": "In our tests on 61 crystals, our DFT code and VASP agreed within 0.05 eV on a centre and 1 point on a share nine times in ten, but another choice of orbitals often changes a share by 10 to 60% of itself, and typically moves a centre by 0.1 eV, or by 0.3 for an early metal's d and 0.7 for a metal's p."}, "notes": ["Our DFT code projects the states on free atoms' orbitals, made orthogonal by Löwdin's method, and our own script averages over energy, so counts and shares are approximate."], "caution": "Some of these results are doubtful; see the notes after them.", "values": {"filled_shells": null, "shares_at_the_fermi_level_percent": null}, "structure": {"cell": {"a": 7.461, "b": 9.618, "c": 11.368, "alpha": 64.95, "beta": 83.49, "gamma": 82.55}, "sites": [["Sr", "1a", 0, 0, 0], ["Sr", "2i", 0.0839, 0.8537, 0.6963], ["Sr", "2i", 0.1386, 0.7015, 0.3805], ["Sr", "2i", 0.2325, 0.5334, 0.0804], ["Sr", "2i", 0.3028, 0.3758, 0.7681], ["Sr", "2i", 0.3763, 0.2281, 0.4715], ["Sr", "2i", 0.4748, 0.0698, 0.1581], ["Rh", "2i", 0.1921, 0.1146, 0.7326]], "relaxed_in": "r²SCAN", "starting_structure": "a calculated one from the Open Quantum Materials Database"}, "ground_state": {"method": "r²SCAN", "program": "our DFT code", "energy_above_hull_meV_per_atom": 6, "magnetic_order": "ferromagnetic", "kind_of_order_is_decided_in_this_method": false}, "notes_on_the_results": {"notes": ["A run for this analysis departs from the ground state's: a moment differs by 1.48 μB. So one of the two isn't converged, or they are in different states. For that reason its figures, which follow, don't count as the crystal's values. Filled states per atom, of the shells that this analysis covers, with their centre, and in brackets their mean energies around the 10% and the 90% mark: Rh 4d, 9.2 electrons at −1.79 eV (−1.92 to −1.47). Energies are from the Fermi level, and states are counted down to −12 eV. A shell may have gaps between its marks, and a little weight in a distant band can pull either one far out.", "A run for this analysis departs from the ground state's: a moment differs by 1.48 μB. So one of the two isn't converged, or they are in different states. For that reason its figures, which follow, don't count as the crystal's values. States at the Fermi level, per eV and per atom of each element: Sr 4d 0.661 and Rh 4d 0.072. So the states there are 78% Sr 4d, 1% Rh 4d and 21% in other orbitals. The d shell of Sr is wide enough to take in part of its neighbours' states, so its share can be too high. All the states, of both spins, per eV and atom: 0.737 at the Fermi level. Below it they average 0.813 over 0.3 eV and 0.738 over 1.5 eV, and above it 0.883 and 1.296. Within 1.5 eV of the Fermi level, and averaged over about 0.1 eV, that density is highest (2.07) at +1.15 eV. It is lowest (0.59) at −1.20 eV.", "The remaining notes are on the crystal's structure and ground state.", "The magnetic order is undecided, since a rougher run with opposed spins, which are slight within the atomic spheres, ended near or below parallel spins and wasn't followed up. DFT often gives a metal weak moments that the real one lacks, so this one's may not be real."]}, "run_times": {"this_property": ["Our DFT code, r²SCAN single point with density of states, 6 runs (15 atoms, 504-point k-mesh for the density of states, spin-polarised): from 9.0 min (80 k-points) to 58 min (336 k-points) on 16 vCPUs (AMD EPYC), summing to 2.6 h.", "Our DFT code, r²SCAN single point with density of states, 2 runs (15 atoms, 336 k-points, 504-point k-mesh for the density of states, spin-polarised): 22 to 25 min each on 32 vCPUs (Intel Xeon).", "Together these used 66 vCPU-hours.", "Of these, the runs added for the analysis of the shells (methods run: r²SCAN) used 33 vCPU-hours.", "Of these, the runs added for the analysis of the Fermi level (methods run: r²SCAN) used 33 vCPU-hours.", "A calculation may also rest on runs that weren't added for it."]}}